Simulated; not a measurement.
{"formula": "Sc4CoRhCu2", "space_group": "R-3m", "property": "orbital make-up of the electronic states", "method": {"name": "r²SCAN, with Löwdin's projections of the states", "program": "our DFT code", "known_error": "In our tests on 61 crystals, our DFT code and VASP agreed within 0.05 eV on a centre and 1 point on a share nine times in ten, but another choice of orbitals often changes a share by 10 to 60% of itself, and typically moves a centre by 0.1 eV, or by 0.3 for an early metal's d and 0.7 for a metal's p."}, "notes": ["Our DFT code projects the states on free atoms' orbitals, made orthogonal by Löwdin's method, and our own script averages over energy, so counts and shares are approximate.", "A shell's centre is the mean energy of the middle 80% of its filled states, over all its element's atoms, and its marks are the means around their 10% and 90% points. Its count includes its share of the bonds, so a formally empty shell has one too.", "Energies are from the Fermi level, and states are counted down to −12 eV, or −17 for Sc 3d. A shell may have gaps between its marks, so its centre is a mean and needn't be a level. Weight in a distant band can pull a mark far out, and the centre too.", "Densities of states are of both spins, and are converged to about 5%, except beside narrow peaks and in dips. Those at the Fermi level are averaged over about 0.1 eV, so beside a steep edge they take in its tail.", "The rest of the states lies in shells that aren't named, such as most elements' outer s, or in no orbital, as between the atoms. Most metals' empty p shells aren't projected on, so their neighbours' counts and shares take in part of that weight.", "The d shell of Sc is wide enough to take in part of the neighbours' states, so its weight in the filled states and at the Fermi level can be too high.", "The remaining notes are on the crystal's structure and ground state.", "r²SCAN puts the magnetic metals Cr, Fe and Co too low in energy beside many of their compounds, so one that has been made can seem unstable, most of all where that element is among its competing phases.", "r²SCAN can give a metal moments that are too large, or that the real one lacks, and can choose the wrong order."], "caution": "The crystal's structure or ground state is in some doubt; see the notes after the results.", "values": {"filled_shells": {"Sc 3d": {"electrons_per_atom": 1.9, "centre_eV": -2.01, "lower_mark_eV": -4.0, "upper_mark_eV": -0.3}, "Co 3d": {"electrons_per_atom": 7.9, "centre_eV": -1.9, "lower_mark_eV": -3.1, "upper_mark_eV": -1.0}, "Rh 4d": {"electrons_per_atom": 8.5, "centre_eV": -2.76, "lower_mark_eV": -3.9, "upper_mark_eV": -1.9}, "Cu 3d": {"electrons_per_atom": 9.7, "centre_eV": -3.4, "lower_mark_eV": -3.8, "upper_mark_eV": -2.5}}, "states_at_the_fermi_level_per_eV_per_atom": 0.6, "mean_states_per_eV_per_atom_in_ranges_from_the_fermi_level": {"−1.5 to 0 eV": 0.75, "−0.3 to 0 eV": 0.66, "0 to 0.3 eV": 0.56, "0 to 1.5 eV": 0.75}, "shares_at_the_fermi_level_percent": {"Sc 3d": 54, "Co 3d": 7, "Cu 3d": 6, "Rh 4d": 4, "the rest": 30}, "states_at_the_fermi_level_per_eV_per_atom_of_its_element": {"Sc 3d": 0.65, "Co 3d": 0.34, "Rh 4d": 0.18, "Cu 3d": 0.14}}, "structure": {"cell": {"a": 4.539, "c": 22.257}, "sites": [["Sc", "6c", 0, 0, 0.1238], ["Sc", "6c", 0, 0, 0.3739], ["Co", "3a", 0, 0, 0], ["Rh", "3b", 0, 0, 0.5], ["Cu", "6c", 0, 0, 0.2512]], "relaxed_in": "r²SCAN", "starting_structure": "a calculated one from the Alexandria database"}, "ground_state": {"method": "r²SCAN", "program": "our DFT code", "energy_above_hull_meV_per_atom": 22, "magnetic_order": "ferromagnetic", "kind_of_order_is_decided_in_this_method": false}, "notes_on_the_results": {"notes": ["Within 1.5 eV of the Fermi level the density of states, per eV and atom and averaged over about 0.1 eV, is highest (1.50) at −1.35 eV. It stays above half of that from −1.58 to −1.18 eV, which reaches beyond those 1.5 eV. Within 1.5 eV of the Fermi level it is lowest (0.54) at +0.20 eV.", "The remaining notes are on the crystal's structure and ground state.", "The magnetic order is undecided, since the lowest states are too close to rank with confidence."]}, "run_times": {"this_property": ["Our DFT code, r²SCAN single point with density of states (8 atoms, 9×9×9 k-mesh, 17×17×17 k-mesh for the density of states, spin-polarised): 70 s on 16 vCPUs (AMD EPYC)."]}}